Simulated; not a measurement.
{"formula": "CrTi(PO4)2", "space_group": "P1", "property": "relaxed structure and formation energy", "method": {"name": "r²SCAN+U (U = 1 eV on Cr and 1.4 eV on Ti)", "program": "dft", "known_error": "On oxides and halides with a U in our tests, it missed measured formation enthalpies by 0.03 eV per atom and volumes by 1% on average. Its competing phases and elements may have used any of our builds. Put on one zero, their energies agreed within 0.13 meV per atom in nine of ten, but about one magnetic run in fifty ended in another state."}, "notes": ["A learned potential took the relaxation's first steps, and DFT finished it. No distortion of lower symmetry was looked for, except any that an order of spins or orbitals brings, so the crystal may be unstable against one.", "The hull is built from a list of measured and predicted phases of these elements, in the same method. Most of those were relaxed by a learned potential and then loosely by DFT, which in a few left the potential's cell as it was.", "The energies of the metals with a U, and of O₂, F₂ and Cl₂, each have a shift that is fitted to measured formation enthalpies.", "A label such as Cr1 counts that element's sites, in the structure's order.", "The formation energy is relative to Cr's fitted energy, Ti's fitted energy, black P (measured enthalpies usually start from red P or else from white P, which lies higher) and O₂'s fitted energy.", "Our list of phases has no other structure of this formula, so none was compared.", "The relaxed crystal is itself among the listed phases, one from the Materials Project.", "Its gap is called direct or indirect in the zone of the magnetic cell, which is twice as large as the crystal's primitive cell and folds its bands.", "In our tests on oxides, the gap in r²SCAN with a U missed measured ones by 0.5 eV on average, and was about as often too wide as too narrow.", "r²SCAN+U can choose the wrong magnetic order, or give one to a crystal that really has none."], "caution": "Some of these results are doubtful; see the notes after them.", "structure": {"cell": {"a": 8.447, "b": 8.545, "c": 8.586, "alpha": 60.31, "beta": 61.48, "gamma": 59.45}, "sites": [["Cr", "1a", 0, 0, 0], ["Cr", "1a", 0.0794, 0.6383, 0.6393], ["Cr", "1a", 0.5037, 0.4946, 0.5021], ["Ti", "1a", 0.4381, 0.854, 0.8525], ["Ti", "1a", 0.5611, 0.1437, 0.1471], ["Ti", "1a", 0.9253, 0.3593, 0.3576], ["P", "1a", 0.2362, 0.2486, 0.9608], ["P", "1a", 0.2449, 0.5474, 0.2505], ["P", "1a", 0.2574, 0.9469, 0.5382], ["P", "1a", 0.7453, 0.0416, 0.4625], ["P", "1a", 0.756, 0.453, 0.7541], ["P", "1a", 0.7671, 0.7544, 0.0279], ["O", "1a", 0.0703, 0.1052, 0.5073], ["O", "1a", 0.0588, 0.3031, 0.1176], ["O", "1a", 0.0607, 0.5164, 0.3121], ["O", "1a", 0.2334, 0.7429, 0.0866], ["O", "1a", 0.227, 0.0848, 0.9353], ["O", "1a", 0.2578, 0.9223, 0.7277], ["O", "1a", 0.2587, 0.4086, 0.7708], ["O", "1a", 0.2821, 0.7497, 0.5494], ["O", "1a", 0.2768, 0.5485, 0.4125], ["O", "1a", 0.4314, 0.9964, 0.3759], ["O", "1a", 0.4207, 0.1783, 1.0094], ["O", "1a", 0.4209, 0.3847, 0.1812], ["O", "1a", 0.5763, 0.6107, 0.8277], ["O", "1a", 0.5807, 0.828, 0.9812], ["O", "1a", 0.5698, 0.9923, 0.621], ["O", "1a", 0.7236, 0.45, 0.5934], ["O", "1a", 0.7191, 0.2376, 0.4554], ["O", "1a", 0.7448, 0.5934, 0.2172], ["O", "1a", 0.7428, 0.0717, 0.2714], ["O", "1a", 0.7755, 0.9161, 0.0576], ["O", "1a", 0.7689, 0.2562, 0.9166], ["O", "1a", 0.9375, 0.4876, 0.6937], ["O", "1a", 0.9436, 0.703, 0.8688], ["O", "1a", 0.9323, 0.8821, 0.4905]], "relaxed_in": "r²SCAN+U (U = 1 eV on Cr and 1.4 eV on Ti)", "before_relaxation": {"source": "a calculated one from the Materials Project", "space_group": "P1", "cell": {"a": 8.594, "b": 8.607, "c": 8.636, "alpha": 60.19, "beta": 61.08, "gamma": 60.06}, "sites": [["Cr", "1a", 0, 0, 0], ["Cr", "1a", 0.0746, 0.6413, 0.6429], ["Cr", "1a", 0.5033, 0.4986, 0.5], ["Ti", "1a", 0.4395, 0.8548, 0.851], ["Ti", "1a", 0.5661, 0.144, 0.1466], ["Ti", "1a", 0.9357, 0.3561, 0.3524], ["P", "1a", 0.2493, 0.2507, 0.9572], ["P", "1a", 0.2516, 0.544, 0.2501], ["P", "1a", 0.2532, 0.956, 0.5405], ["P", "1a", 0.7541, 0.0393, 0.4585], ["P", "1a", 0.7552, 0.4556, 0.7487], ["P", "1a", 0.7581, 0.7484, 0.0372], ["O", "1a", 0.0722, 0.1191, 0.502], ["O", "1a", 0.0734, 0.3048, 0.1197], ["O", "1a", 0.0726, 0.5024, 0.3101], ["O", "1a", 0.2333, 0.7394, 0.0843], ["O", "1a", 0.2383, 0.0842, 0.9402], ["O", "1a", 0.2462, 0.9414, 0.7303], ["O", "1a", 0.2617, 0.4146, 0.7673], ["O", "1a", 0.2675, 0.7617, 0.5577], ["O", "1a", 0.2729, 0.5555, 0.4133], ["O", "1a", 0.4296, 0.9979, 0.3797], ["O", "1a", 0.4309, 0.1908, 0.9974], ["O", "1a", 0.4307, 0.3847, 0.1883], ["O", "1a", 0.5739, 0.6167, 0.8095], ["O", "1a", 0.5739, 0.8069, 0.9997], ["O", "1a", 0.5754, 0.9992, 0.6212], ["O", "1a", 0.7322, 0.4439, 0.5856], ["O", "1a", 0.7385, 0.2356, 0.4408], ["O", "1a", 0.7457, 0.5838, 0.2289], ["O", "1a", 0.7557, 0.0605, 0.2684], ["O", "1a", 0.7641, 0.9138, 0.0611], ["O", "1a", 0.7684, 0.2596, 0.9141], ["O", "1a", 0.9342, 0.4912, 0.6908], ["O", "1a", 0.934, 0.6959, 0.8788], ["O", "1a", 0.9352, 0.8804, 0.4908]]}}, "values": {"formation_energy_eV_per_atom": -2.643, "energy_above_hull_meV_per_atom": 33, "band_gap_eV": 0.8, "gap_is_direct": true, "least_direct_gap_eV": 0.8, "density_g_per_cm3": 3.27, "volume_Å3_per_atom": 12.28, "magnetic_order": "antiferromagnetic", "kind_of_order_is_decided_in_this_method": false, "net_moment_μB_per_formula_unit": 0.0, "dimensions_of_bonding": 3, "is_polar": true, "nearest_neighbours_Å": {"P–O": 1.5, "Ti–O": 1.86, "Cr–O": 1.94}, "neighbours": {"Cr1 and Cr3": "6 O at 2.10 to 2.42 Å", "Cr2": "6 O at 1.94 to 2.06 Å [CrO₆ octahedron, angles 77 to 98°]", "Ti1 and Ti2": "6 O at 1.86 to 2.11 Å [TiO₆ octahedron, uneven bonds, angles 74 to 99°]", "Ti3": "6 O at 1.97 to 2.13 Å [TiO₆ octahedron, angles 77 to 100°]", "P1, P2, P3, P4, P5 and P6": "4 O at 1.50 to 1.56 Å", "O1, O2, O3, O10, O11, O12, O13, O14 and O15": "1 P at 1.50 to 1.54 Å and 1 Ti at 1.86 to 1.99 Å (P–O–Ti 150 to 158°)", "O4, O5, O16, O17, O20 and O21": "1 P at 1.54 to 1.56 Å, 1 Ti at 2.04 to 2.13 Å and 1 Cr at 2.10 to 2.16 Å", "O6, O18 and O19": "1 P at 1.53 to 1.54 Å, 1 Ti at 1.96 to 2.01 Å (P–O–Ti 136 to 140°) and 1 Cr at 2.40 to 2.42 Å", "O7": "1 P at 1.52 Å and 2 Cr at 1.96 and 2.34 Å", "O8 and O9": "1 P at 1.54 to 1.55 Å and 2 Cr at 2.03 to 2.15 Å", "O22, O23 and O24": "1 P at 1.50 to 1.51 Å and 1 Cr at 1.94 Å (P–O–Cr 152 to 154°)"}, "shortest_distances_of_other_pairs_Å": {"Cr–Ti": 2.93, "Cr–Cr": 2.94}, "lowest_mixture_of_other_formulas": [{"formula": "CrPO4", "space_group": "Imma", "share_of_atoms": 0.5, "formation_energy_eV_per_atom": -2.47, "structure_is_from": "the Materials Project"}, {"formula": "TiPO4", "space_group": "Cmcm", "share_of_atoms": 0.5, "formation_energy_eV_per_atom": -2.883, "structure_is_from": "the Materials Project"}], "energy_above_that_mixture_meV_per_atom": 33}, "notes_on_the_results": {"notes": ["Through its 6 O, Cr1 shares faces with 2 Ti, and corners with 6 P. Through its 6 O, Cr2 shares a face with 1 Cr, and corners with 6 P. Through its 6 O, Cr3 shares faces with 1 Cr and 1 Ti, and corners with 6 P. Through its 6 O, each Ti shares a face with 1 Cr, and corners with 6 P. Through its 4 O, each P shares corners with 3 Cr and 3 Ti.", "The magnetic order is undecided, since the lowest states are too close to rank with confidence.", "Occupations of the d shells' natural orbitals, out of 1 for each spin, with U = 1 eV on Cr and 1.4 eV on Ti: Cr1, majority 0.99 × 2, 0.98, 0.96, 0.19 and minority 0.13, 0.08, 0.03 × 2, 0.02; Cr2, majority 0.98, 0.97 × 2, 0.27, 0.26 and minority 0.22, 0.21, 0.09 × 2, 0.08; Cr3, majority 0.99, 0.98 × 2, 0.97, 0.18 and minority 0.13, 0.08, 0.04, 0.03, 0.02; Ti1, 0.28, 0.26, 0.18 × 2, 0.15 in both spins. Other sites are left out.", "The electrons with a U may settle in several states, and this is the lowest that a search found in this cell."]}, "run_times": {"relaxation_and_ground_state": ["The learned potential PET-OMat, first guess at the structure, which DFT may not use (36 atoms): 22 s on 4 vCPUs (AMD EPYC).", "r²SCAN+U single point, 75 runs (spin-polarised): from 21 s (72 atoms, 8 k-points, light settings) to 4.3 min (36 atoms, 192 k-points) on 16 vCPUs (AMD EPYC), summing to 1.9 h.", "r²SCAN+U search for the lowest filling of the orbitals (36 atoms, 8 k-points, spin-polarised, light settings): 7.9 min on 4 vCPUs (AMD EPYC).", "r²SCAN+U search for the lowest filling of the orbitals (72 atoms, 4 k-points, spin-polarised, light settings): 37 s on 16 vCPUs (AMD EPYC).", "r²SCAN+U relaxation, 3 runs (spin-polarised): from 2.5 min (36 atoms, 48 k-points, 14 steps) to 2.9 min (72 atoms, 24 k-points, 9 steps) on 16 vCPUs (AMD EPYC), summing to 8.0 min.", "r²SCAN+U single point with band energies, 2 runs (72 atoms, 72 k-points, spin-polarised): 5.6 min (bands at 66 k-points) and 6.8 min (bands at 114 k-points) on 16 vCPUs (AMD EPYC).", "Together these used 36 vCPU-hours."]}}